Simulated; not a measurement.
{"formula": "K3AgO2", "space_group": "Ibam", "property": "effective masses", "method": {"name": "r²SCAN without spin–orbit coupling or phonons, as the bare bands' conductivity masses, averaged over each edge's carriers at 300 K", "program": "The DFT code and BoltzTraP2 26.3.1", "known_error": "We have no test on bands as narrow as its holes', whose masses depend strongly on the functional, and whose real carriers often hop as small polarons, while in our tests the electrons' masses of 12 semiconductors were 8% off HSE06's."}, "notes": ["A carrier's mass is the harmonic mean over directions.", "The distance to the next band is the least at one k-point, among the states within 0.1 eV of the edge.", "The remaining notes are on the crystal's structure and ground state.", "r²SCAN puts Cu's and Ag's filled d levels too high, so such a compound's gap is typically 0.8 to 1.5 eV too narrow, and can close."], "structure": {"cell": {"a": 6.033, "b": 11.895, "c": 6.807}, "sites": [["K", "4a", 0, 0, 0.25], ["K", "8g", 0, 0.2621, 0.25], ["Ag", "4d", 0.5, 0, 0], ["O", "8j", 0.2449, 0.3759, 0]], "relaxed_in": "r²SCAN", "starting_structure": "a calculated one from the Alexandria database"}, "values": {"electron_mass_mₑ": 0.75, "electron_masses_by_direction_mₑ": {"along a": 0.63, "along c": 0.77, "along b": 0.88}, "electron_density_of_states_mass_mₑ": 0.75, "effective_density_of_conduction_states_at_300_K_per_cm3": 1.6e+19, "conduction_bottom_at": "Γ", "distance_to_the_next_conduction_band_eV": 1.12, "hole_mass_mₑ": 8.5, "hole_masses_by_direction_mₑ": {"along c": 4.4, "along a": 15, "along b": 18}, "hole_density_of_states_mass_mₑ": 9.7, "effective_density_of_valence_states_at_300_K_per_cm3": 7.6e+20, "valence_top_at": "Γ", "distance_to_the_next_valence_band_eV": 0.0}, "ground_state": {"method": "r²SCAN", "program": "dft", "energy_above_hull_meV_per_atom": 21, "magnetic_order": "none"}, "notes_on_the_results": {"notes": ["The remaining notes are on the crystal's structure and ground state.", "The crystal lies 21 meV per atom above another structure of this formula, one from the Materials Project in space group P2_12_12_1."]}, "run_times": {"this_property": ["r²SCAN single point with band energies (12 atoms, 48 k-points, bands at 48 k-points): 19 s on 4 vCPUs (Intel Xeon).", "r²SCAN single point with band energies, 4 runs (12 atoms, 48 k-points): from 9 s (bands at 249 k-points) to 16 s (bands at 320 k-points) on 16 vCPUs (Intel Xeon), summing to 47 s.", "BoltzTraP2, band interpolation and Boltzmann transport (12 atoms, 6 bands, 468 irreducible k-points): 8 s on 4 vCPUs (AMD EPYC).", "Together these used 14 vCPU-minutes."]}}